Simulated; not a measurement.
{"formula": "Mg3HfCo8", "space_group": "R3m", "property": "plasma frequency and Fermi velocity", "method": {"name": "r²SCAN", "program": "The DFT code and BoltzTraP2 26.3.1", "known_error": "In our tests on 28 metals, its plasma frequencies missed the measured ones by 13% in the median and were mostly too high, most of all in the magnets Fe and FeSn, at 1.7 and 2.6 times the measured."}, "notes": ["BoltzTraP2 interpolated the bands from 396 irreducible k-points. The sums over the Fermi surface are at 300 K, without spin–orbit coupling. The plasma frequency is Drude's, unscreened. All electrons are taken to have one mean free path λ, which isn't calculated. Correlations that make electrons heavier are left out.", "These are the figures of the magnetic order that is given, and can change much with that order.", "The remaining notes are on the crystal's structure and ground state.", "r²SCAN puts the magnetic metals Cr, Fe and Co too low in energy beside many of their compounds, so one that has been made can seem unstable, most of all where that element is among its competing phases.", "r²SCAN can give a metal moments that are too large, or that the real one lacks, and can choose the wrong order."], "structure": {"cell": {"a": 4.847, "c": 23.604}, "sites": [["Mg", "3a", 0, 0, 0], ["Mg", "3a", 0, 0, 0.1232], ["Mg", "3a", 0, 0, 0.4948], ["Hf", "3a", 0, 0, 0.622], ["Co", "3a", 0, 0, 0.3103], ["Co", "3a", 0, 0, 0.8091], ["Co", "9b", 0.1668, 0.8332, 0.8934], ["Co", "9b", 0.1668, 0.8332, 0.3927]], "relaxed_in": "r²SCAN", "starting_structure": "a guess, made by putting other elements into a known structure and scaling its cell"}, "values": {"plasma_frequency_eV": 3.92, "rms_fermi_velocity_1e5_m_per_s": 3.01, "resistivity_times_mean_free_path_1e-16_ohm_m2": 12.4, "lowest_plasma_frequency_eV": 3.64, "highest_plasma_frequency_eV": 4.05, "resistivity_times_mean_free_path_along_best_axis_1e-16_ohm_m2": 11.4, "resistivity_times_mean_free_path_along_worst_axis_1e-16_ohm_m2": 15.2, "spin_polarisation_of_current_percent": 47}, "ground_state": {"method": "r²SCAN", "program": "dft", "energy_above_hull_meV_per_atom": 12, "magnetic_order": "ferromagnetic"}, "notes_on_the_results": {"notes": ["The plasma frequency is 4.05 eV in the ab plane and 3.64 along c, with a root mean square of 3.92.", "The resistivity times λ is 11.4 × 10⁻¹⁶ Ω m² in the ab plane and 15.2 along c, with a harmonic mean of 12.4.", "The mean plasma frequency is 3.36 eV for the majority spin and 2.01 eV for the minority spin, which add in squares. In these sums the two spins have 0.16 and 0.70 states per eV and atom, with root-mean-square velocities of 5.98 and 1.71 × 10⁵ m/s. With one relaxation time, the current's spin polarisation is 47%, in favour of the majority spin."]}, "run_times": {"this_property": ["r²SCAN single point with band energies, 5 runs (12 atoms, 500 k-points, spin-polarised): from 59 s (bands at 144 k-points) to 1.9 min (bands at 396 k-points) on 16 vCPUs (Intel Xeon), summing to 7.2 min.", "BoltzTraP2, band interpolation and Boltzmann transport, 3 runs (12 atoms, 18 bands): from 15 s (58 irreducible k-points) to 16 s (396 irreducible k-points) on 4 vCPUs (Intel Xeon), summing to 46 s.", "Together these used 2.0 vCPU-hours."]}}